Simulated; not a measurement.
{"formula": "RuTeSe", "space_group": "P2_1/c", "property": "effective masses", "method": {"name": "r²SCAN without spin–orbit coupling or phonons, as the bare bands' conductivity masses, averaged over each edge's carriers at 300 K", "program": "The DFT code and BoltzTraP2 26.3.1", "known_error": "We have no test on the edges of a gap that may lie between d levels, whose masses depend strongly on the functional."}, "notes": ["A carrier's mass is the harmonic mean over directions.", "The distance to the next band is the least at one k-point, among the states within 0.1 eV of the edge.", "Spin–orbit coupling on its heavy atoms can change the masses markedly.", "Coordinates of k are in the reciprocal axes of the conventional cell."], "caution": "Some of these results are doubtful; see the notes after them.", "structure": {"cell": {"a": 6.434, "b": 6.222, "c": 6.444, "beta": 105.36}, "sites": [["Ru", "4e", 0.2413, 0.0063, 0.2459], ["Te", "4e", 0.3533, 0.6285, 0.1435], ["Se", "4e", 0.14, 0.1292, 0.8572]], "relaxed_in": "r²SCAN", "starting_structure": "a calculated one from the Alexandria database"}, "values": {"electron_mass_mₑ": 0.88, "electron_masses_by_direction_mₑ": {"along b": 0.61, "at 8° from [10−1]": 0.99, "at 8° from [101]": 1.3}, "electron_density_of_states_mass_mₑ": 2.2, "effective_density_of_conduction_states_at_300_K_per_cm3": 8.3e+19, "conduction_bottom_at": "zone-boundary point k = (0.5, 0.5, −0.5)", "distance_to_the_next_conduction_band_eV": 0.0, "hole_mass_mₑ": 0.63, "hole_masses_by_direction_mₑ": {"along [10−1]": 0.37, "along [101]": 0.95, "along b": 1.0}, "hole_density_of_states_mass_mₑ": 1.1, "effective_density_of_valence_states_at_300_K_per_cm3": 2.7e+19, "valence_top_at": "near k = (0.4, 0, −0.39)", "distance_to_the_next_valence_band_eV": 0.25}, "ground_state": {"method": "r²SCAN", "program": "dft", "energy_above_hull_meV_per_atom": 22, "magnetic_order": "none"}, "notes_on_the_results": {"notes": ["Two bands meet at the conduction bottom, to within 5 meV.", "HSE06 puts the conduction bottom near k = (0, 0.28, 0), so the electrons' masses may differ from these.", "The gap of these bands, 0.73 eV, is well under HSE06's with spin–orbit coupling, 1.24, but HSE06 can overstate the gaps of such compounds, so either may be the nearer.", "The remaining notes are on the crystal's structure and ground state.", "Another structure of this formula, one from the Materials Project in space group P2_13, lies 6 meV per atom below the crystal.", "Without spin–orbit coupling, a narrow gap in r²SCAN of a compound of Sb, Te, Hg or Tl can be too wide as well as too narrow."]}, "run_times": {"this_property": ["r²SCAN single point with band energies, 6 runs (12 atoms, 96 k-points): from 10 s (bands at 75 k-points) to 24 s (bands at 320 k-points) on 16 vCPUs (AMD EPYC), summing to 1.8 min.", "r²SCAN single point with band energies (12 atoms, 96 k-points, bands at 2 k-points): 18 s on 4 vCPUs (AMD EPYC).", "BoltzTraP2, band interpolation and Boltzmann transport (12 atoms, 6 bands, 620 irreducible k-points): 32 s on 4 vCPUs (AMD EPYC).", "Together these used 32 vCPU-minutes."]}}